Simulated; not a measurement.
{"formula": "CaIr2SiAs", "space_group": "P4/nmm", "property": "orbital make-up of the electronic states", "method": {"name": "r²SCAN, with Löwdin's projections of the states", "program": "our DFT code", "known_error": "In our tests on 61 crystals, our DFT code and VASP agreed within 0.05 eV on a centre and 1 point on a share nine times in ten, but another choice of orbitals often changes a share by 10 to 60% of itself, and typically moves a centre by 0.1 eV, or by 0.3 for an early metal's d and 0.7 for a metal's p."}, "notes": ["Our DFT code projects the states on free atoms' orbitals, made orthogonal by Löwdin's method, and our own script averages over energy, so counts and shares are approximate.", "A shell's centre is the mean energy of the middle 80% of its filled states, over all its element's atoms, and its marks are the means around their 10% and 90% points. Its count includes its share of the bonds, so a formally empty shell has one too.", "Energies are from the Fermi level, and states are counted down to −12 eV, or −17 for Si 3p, As 4s and As 4p. A shell may have gaps between its marks, so its centre is a mean and needn't be a level. Weight in a distant band can pull a mark far out, and the centre too.", "Densities of states are of both spins, and are converged to about 5%, except beside narrow peaks and in dips. Those at the Fermi level are averaged over about 0.1 eV, so beside a steep edge they take in its tail.", "The rest of the states lies in shells that aren't named, such as most elements' outer s, or in no orbital, as between the atoms. Most metals' empty p shells aren't projected on, so their neighbours' counts and shares take in part of that weight.", "The empty d shell of Ca is projected on for the shares, and not for the counts.", "The d shell of Ca is wide enough to take in part of the neighbours' states, so its weight at the Fermi level can be too high.", "These states are calculated without spin–orbit coupling, which would split Ir 5d."], "structure": {"origin_choice": 2, "cell": {"a": 4.255, "c": 9.601}, "sites": [["Ca", "2c", 0.25, 0.25, 0.2537], ["Ir", "2a", 0.75, 0.25, 0], ["Ir", "2c", 0.25, 0.25, 0.6273], ["Si", "2c", 0.25, 0.25, 0.8745], ["As", "2b", 0.75, 0.25, 0.5]], "relaxed_in": "r²SCAN", "starting_structure": "a calculated one, made by putting other elements into a structure from the Materials Project or the Crystallography Open Database and relaxing it with the learned potential PET-OMat"}, "values": {"filled_shells": {"Ir 5d": {"electrons_per_atom": 8.1, "centre_eV": -3.4, "lower_mark_eV": -5.9, "upper_mark_eV": -1.4}, "Si 3p": {"electrons_per_atom": 2.9, "centre_eV": -4.33, "lower_mark_eV": -6.3, "upper_mark_eV": -1.2}, "As 4s": {"electrons_per_atom": 1.6, "centre_eV": -12.31, "lower_mark_eV": -14.2, "upper_mark_eV": -5.7}, "As 4p": {"electrons_per_atom": 3.6, "centre_eV": -4.84, "lower_mark_eV": -7.8, "upper_mark_eV": -0.9}}, "states_at_the_fermi_level_per_eV_per_atom": 0.46, "mean_states_per_eV_per_atom_in_ranges_from_the_fermi_level": {"−1.5 to 0 eV": 0.44, "−0.3 to 0 eV": 0.39, "0 to 0.3 eV": 0.43, "0 to 1.5 eV": 0.44}, "shares_at_the_fermi_level_percent": {"Ir 5d": 38, "As 4p": 18, "Ca 3d": 17, "Si 3p": 12, "As 4s": 3, "the rest": 12}, "states_at_the_fermi_level_per_eV_per_atom_of_its_element": {"Ca 3d": 0.39, "Ir 5d": 0.43, "Si 3p": 0.28, "As 4s": 0.07, "As 4p": 0.42}}, "ground_state": {"method": "r²SCAN", "program": "our DFT code", "energy_above_hull_meV_per_atom": 92, "magnetic_order": "none"}, "notes_on_the_results": {"notes": ["Within 1.5 eV of the Fermi level the density of states, per eV and atom and averaged over about 0.1 eV, is highest (0.71) at +1.00 eV. It stays above half of that from +0.63 to +1.28 eV. Within 1.5 eV of the Fermi level it is lowest (0.24) at the upper end of that range."]}, "run_times": {"this_property": ["Our DFT code, r²SCAN single point with density of states, 2 runs (10 atoms, 256 k-points, 1,792-point k-mesh for the density of states): 16 to 17 s each on 16 vCPUs (AMD EPYC).", "Of these, the runs added for the analysis of the shells (methods run: r²SCAN) used 4.3 vCPU-minutes.", "Of these, the runs added for the analysis of the Fermi level (methods run: r²SCAN) used 4.5 vCPU-minutes.", "A calculation may also rest on runs that weren't added for it."]}}